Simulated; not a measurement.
{"defect": "a vacancy of O", "place": "0.2 Å into the InAs from interface 2, the lower cation-terminated (001) face of InAs under Al₂O₃", "stack": "Al₂O₃ on In-terminated InAs(001)", "series": ["the O vacancy in a stack of Al₂O₃ on In-terminated InAs(001), by its depth at interface 2, the lower cation-terminated (001) face of InAs under Al₂O₃"], "model": "The clean cell has 256 atoms and is 12.2 × 12.2 Å in the plane. It repeats 16 Å of InAs and 13 Å of amorphous Al₂O₃, with no vacuum. The cell is a periodic stack of 16 Å of InAs(001), at its own r²SCAN lattice in the plane, and 13 Å of amorphous Al₂O₃, of about 3.2 g/cm³. The channel's two faces have 34 In–O and 2 In–H bonds. The film has just enough oxygen to close every shell. The learned potentials NEP89 and PET-MAD melted the film and cooled it over about 140 ps, with restraints that kept the faces' chosen bonds, the layers and a small dipole, and kept it from crystallising. It was chosen from several such quenches for a clean gap and a weak field in the channel, in r²SCAN. r²SCAN made and undid 24 defects in it, to let it settle, and relaxed its atoms and its period. A real interface has many local structures, and this is only one model.", "method": "Plane-wave PAW DFT in our DFT code, with waves that fade out about a cutoff of 510 eV and end at 561, the one k-point (¼, ¼, ¼) and 0.01 eV of Gaussian smearing. The meta-GGA r²SCAN and the screened hybrid HSE06 each relaxed all the atoms, at a fixed lattice. The learned potential PET-MAD, which knows no charge, relaxed 56 starts near this site and proposed 19 forms. Rough neutral single points, and then the relaxed states' orbitals, suggested which charges could be stable with the Fermi level between about -1.6 and 2.5 eV on HSE06's scale below. No charge past ±4 was tried, nor past ±2 in a cell that differs from the clean one only by an O atom or an added H. r²SCAN relaxed the likeliest forms, and some that were built by rule, with the charge +2, +1 or 0. In each charge that it held, it also relaxed any new form among the lowest two that another learned potential found from those forms and 32 or more distortions. That search had two rounds, whose starts and forms are counted together, repeats included. The second had more and other distortions, and handed up to twice as many forms to r²SCAN. HSE06 relaxed the lowest of them and further starts, with the charge +2, +1 or 0. Each charge's lowest state was then solved again, in every functional, with a free spin and a search for lower electronic states. A charge counts only if it stays at the defect. Its periodic images are removed by this study's own solution of Komsa and Pasquarello's model, with a Gaussian charge and a fitted dipole between layers of calculated permittivity, lined up at the far atoms. As a check, HSE06 relaxed each state again in a cell of twice the area, without that search. A layer's band edges are calculated apart, in the same functional on a k-mesh, and lined up by the potential at its inner atoms. They are the bulk material's, and lack a thin layer's confinement, though a monolayer's are those of the lone sheet. A crystal's have r²SCAN's shift from spin–orbit coupling, which nothing else has, and a glass's lie in the tails of its bands. No energy has vibrations or temperature.", "known_errors": "Against 10 measured levels of dangling bonds at Si and SiC under SiO₂, HSE06 was 0.58 eV off on average (28% of the gap). That failed our check, as it did no better between like cases than predicting no change. On Si its +1/0 levels were on average 0.31 eV too low (28%), and its 0/−1 levels 0.13 eV too high (12%). On SiC those of a C adatom over a second-layer C, which may not be the measured centre, were 2.01 eV too high (62%). Against 46 measured levels of main-group defects in bulk crystals, placed in the middle of such stacks' channels, HSE06 gave a value for 43, and was 0.13 eV off on average (7% of the gap). That missed our marks, but beat predicting no change between like cases. Against 24 measured levels of transition metals placed likewise, HSE06 was 0.18 eV off on average (13% of the gap). That passed our check. Against 9 measured levels in insulators, which are less surely assigned, HSE06 gave a value for 7, and was 0.54 eV off on average (8% of the insulator's calculated gap), mostly too low. That missed our marks, but beat predicting no change between like cases. Against 36 measured valence offsets at insulators, HSE06 was 0.73 eV off on average (36% of their size), mostly too low. That missed our marks, but beat predicting no change between like cases. HSE06's isotropic hyperfine couplings were a median of 22% from 9 measured ones. That missed our marks, but beat predicting no change between like cases. This stack's HSE06 barrier for holes from InAs into amorphous Al₂O₃, as a mean over its interfaces, is 0.59 eV (22%) under the median of 2 laboratories' measurements. This stack's HSE06 barrier for electrons from the valence edge of InAs into amorphous Al₂O₃, as a mean over its interfaces, is 0.10 eV (3%) under the median of 2 laboratories' measurements. A 4×4 k-mesh moved r²SCAN's formation energies of seven defects by up to 0.03 eV (about 1%) in a stack on Si that is 12 Å wide, and a Si vacancy's by 0.18 eV (about 5%) in one of 11 Å. The search for forms had one round unless the method says two, and it can miss a lower one, above all in a glass. After one round, a harder search put some charge over 0.1 eV lower in r²SCAN in 18 of 70 random defects, by 0.55 eV on average (19% of those formation energies) and up to 1.3. After two, a third round did so in 8 of 50 others, by 0.47 eV on average (23% of those formation energies) and up to 1.0. A state with fewer than two unpaired electrons had our DFT code's light search for lower electronic states, and its standard one lowered none of 180 such states. In 139 defects, VASP's r²SCAN levels on the same structures differed by 0.02 eV on average (0.8% of the first layer's HSE06 gap).", "notes": ["In HSE06 these atoms have left their sites in the clean stack, by up to 1.7 Å: in charge +2, Al248. The energies and levels of such a charge include that rearrangement.", "In charge +2 the atoms ended in different forms in HSE06 and r²SCAN, so part of their difference is one of structure.", "In HSE06's charge +2 the atoms that have moved or rebonded reach nearly or right across the cell, so that form may need its own periodic images. ", "In HSE06 the far atoms' potential fits the model of charge +2 poorly, so its correction is less sure.", "At a level outside the gap of InAs, one of the two charges would in time give its carrier to those bands. It stays at the defect here, since this thin cell's gap is wider or its own atoms hold it."], "conventions": "Edges, levels and orbitals count from each functional's own valence edge of InAs, where that layer comes nearest to the defect. A formation energy has the Fermi level there, and exchanges atoms with O₂ molecules. Atoms keep their numbers in the clean stack. The near atoms' places count from the defect's centre, with z across the layers. Each is at its periodic image nearest that, so a bond may cross the cell's edge. An IAO charge is an atom's charge in our DFT code's intrinsic atomic orbitals. A distortion includes any shift of whole layers against each other, which so small a cell can exaggerate.", "the_site_in_the_clean_stack_in_HSE06": {"atoms": [{"atom": "O104", "bonds_angstrom": ["Al 1.918", "In 2.108", "In 2.109"], "bond_angles_degrees": [106.9, 120.8, 132.2], "iao_charge": -0.86}], "distances_between_its_neighbours_angstrom": [3.24, 3.5, 3.85]}, "band_edges_eV": {"HSE06": {"InAs": {"valence": 0.0, "conduction": 0.25}, "amorphous Al₂O₃": {"valence": -1.83, "conduction": 3.61}}, "HISS": {"InAs": {"valence": 0.0, "conduction": 0.55}, "amorphous Al₂O₃": {"valence": -2.34, "conduction": 4.17}}, "TASK": {"InAs": {"valence": 0.0, "conduction": 0.57}, "amorphous Al₂O₃": {"valence": -1.36, "conduction": 4.76}}, "r²SCAN": {"InAs": {"valence": 0.0, "conduction": -0.02}, "amorphous Al₂O₃": {"valence": -1.25, "conduction": 3.12}}}, "lowest held charges as the Fermi level rises through the gap of InAs": {"HSE06": ["+2"], "HISS": ["+2"], "TASK": ["+2"], "r²SCAN": ["+2"]}, "charge_states": [{"charge": "+2", "formation_energy_eV": {"HSE06": 0.04, "HISS": -0.04}, "in_HSE06": {"net_spin_moment_mu_B": 0, "atoms": [{"atom": "Al248", "bonds_angstrom": {"O103": 1.78, "O117": 1.789, "O186": 1.874, "O202": 1.938, "O111": 1.955}, "iao_charge": 1.32, "iao_charge_in_the_clean_stack": 1.28}, {"atom": "In3", "bonds_angstrom": {"O107": 2.063, "O201": 2.239, "As16": 2.574, "As11": 2.68}, "bond_angles_degrees": [87.0, 102.3, 105.9, 110.2, 112.4, 131.5], "iao_charge_in_the_clean_stack": 0.83}, {"atom": "In6", "bonds_angstrom": {"O110": 2.125, "O109": 2.129, "As15": 2.578, "As14": 2.604}, "bond_angles_degrees": [75.0, 96.4, 99.8, 115.7, 125.2, 134.8], "iao_charge_in_the_clean_stack": 0.82}, {"atom": "In4", "bonds_angstrom": {"O107": 2.172, "O108": 2.217, "As9": 2.631, "As12": 2.664}, "bond_angles_degrees": [72.1, 97.4, 101.4, 109.9, 113.9, 136.3], "iao_charge": 0.82, "iao_charge_in_the_clean_stack": 0.85}, {"atom": "O102", "bonds_angstrom": {"Al183": 1.709, "In5": 2.041}, "bond_angles_degrees": [109.5], "iao_charge": -0.91, "iao_charge_in_the_clean_stack": -0.85}, {"atom": "In84", "bonds_angstrom": {"O92": 2.091, "O96": 2.265, "As75": 2.566, "As76": 2.705}, "bond_angles_degrees": [88.4, 90.6, 99.6, 114.4, 124.3, 139.2], "iao_charge": 0.81, "iao_charge_in_the_clean_stack": 0.85}, {"atom": "O167", "bonds_angstrom": {"Al185": 1.728, "Al192": 1.759}, "bond_angles_degrees": [154.2], "iao_charge": -0.93, "iao_charge_in_the_clean_stack": -0.9}, {"atom": "O111", "bonds_angstrom": {"Al146": 1.731, "Al248": 1.955, "In7": 2.067}, "bond_angles_degrees": [94.2, 125.7, 139.5], "iao_charge": -0.88, "iao_charge_in_the_clean_stack": -0.88}], "distances_across_the_defect_angstrom": {"Al248–In6": 4.69, "Al248–In3": 4.89, "In3–In6": 5.06}, "new_bonds_angstrom": {"In3–O201": 2.24, "In4–O107": 2.17, "In6–O109": 2.13, "In81–O215": 2.41, "O111–Al248": 1.95, "Al116–O129": 2.04, "O148–Al191": 2.08, "Al156–O198": 1.95, "O168–Al193": 1.85, "Al174–O177": 1.99, "O186–Al248": 1.87, "O221–Al253": 1.93, "Al224–O235": 2.09}, "broken_bonds_angstrom": {"In4–O102": 3.17, "In84–O167": 2.94, "O111–Al193": 3.04, "O129–Al232": 3.11, "O140–Al224": 3.25, "Al156–O177": 2.78, "Al160–O221": 2.82, "Al192–O212": 2.62, "O198–Al232": 3.03, "O201–Al248": 3.6, "O225–Al253": 2.58}, "largest_move_of_a_host_atom_angstrom": {"within 5 Å": 1.68, "beyond": 0.92}, "included_correction_for_periodic_images_eV": 0.22, "near_atoms_angstrom": {"In3": [1.89, -1.25, 0.4], "O201": [1.07, -1.3, -1.68], "Al226": [-0.37, 1.3, -2.36], "O117": [-1.6, 0.03, -2.28], "O197": [1.36, 1.2, -2.32], "O110": [-0.69, 2.59, -1.23], "In6": [-1.48, 2.51, 0.74], "As16": [0.32, -2.49, 2.01], "O103": [-2.44, -2.11, -0.06], "Al248": [-2.53, -1.37, -1.67], "As15": [-2.67, 0.71, 2.15], "Al161": [2.09, -0.36, -2.85], "In24": [-1.05, -0.87, 3.56], "As11": [3.43, 0.55, 1.66], "O202": [-1.34, -2.69, -2.46], "In8": [-1.4, -3.81, 0.52], "O111": [-3.98, -0.24, -1.02], "As14": [0.52, 3.71, 1.9], "O107": [3.28, -2.65, -0.22], "In7": [-4.0, -1.1, 0.86], "O109": [-2.43, 4.18, -0.17], "Al146": [-4.67, 1.11, -1.86], "O186": [-3.75, -2.36, -2.7], "In4": [4.84, -4.07, 0.28], "O108": [4.45, -4.23, -1.9], "As12": [-5.82, -2.61, 1.86], "In5": [-4.01, 5.32, 0.65], "As9": [3.32, -5.79, 1.58], "O102": [-4.67, -5.44, -0.62], "Al183": [-4.29, -5.88, -2.23], "O96": [4.09, -0.17, -11.49], "Al185": [-4.86, -1.11, -11.77], "Al192": [5.31, -3.79, -11.36], "O167": [6.07, -2.2, -11.43], "O92": [-5.33, 0.32, -12.73], "In84": [5.08, -0.38, -13.52], "As75": [3.34, 0.75, 14.05], "As76": [-5.85, -2.49, 14.06]}}}, {"charge": "0", "formation_energy_eV": {"HSE06": 2.89, "HISS": 3.14}, "in_HSE06": {"net_spin_moment_mu_B": 0, "atoms": [{"atom": "Al248", "bonds_angstrom": {"O103": 1.739, "O117": 1.739, "O202": 1.761, "O201": 1.782}, "bond_angles_degrees": [88.1, 96.9, 103.7, 114.3, 122.2, 131.3], "iao_charge": 1.32, "iao_charge_in_the_clean_stack": 1.28}, {"atom": "In3", "bonds_angstrom": {"O107": 2.031, "As16": 2.634, "As11": 2.693, "In6": 2.966}, "bond_angles_degrees": [94.0, 94.1, 100.1, 100.8, 109.3, 153.6], "iao_charge": 0.52, "iao_charge_in_the_clean_stack": 0.83}, {"atom": "In6", "bonds_angstrom": {"O110": 2.208, "As14": 2.634, "As15": 2.69, "In3": 2.966}, "bond_angles_degrees": [92.2, 106.3, 110.7, 113.7, 114.9, 117.3], "iao_charge": 0.39, "iao_charge_in_the_clean_stack": 0.82}], "distances_across_the_defect_angstrom": {"In3–In6": 2.97, "Al248–In3": 3.59, "Al248–In6": 3.75}, "new_bonds_angstrom": {"In3–In6": 2.97}, "largest_move_of_a_host_atom_angstrom": {"within 5 Å": 0.7, "beyond": 0.22}, "localised_orbitals": [{"eV": -0.17, "spin": "both", "filling": 1.0, "share_on_the_near_atoms": 0.51, "largest_shares": {"In6": 0.16, "In3": 0.11, "As16": 0.09, "As11": 0.08}}], "included_correction_for_periodic_images_eV": -0.01, "near_atoms_angstrom": {"In6": [-0.23, 1.47, 0.62], "In3": [1.72, -0.76, 0.47], "Al248": [-1.15, -1.42, -1.58], "O201": [0.58, -1.32, -2.02], "O117": [-1.58, 0.2, -2.06], "O103": [-1.94, -1.97, -0.14], "Al226": [-0.36, 1.48, -2.45], "O110": [-0.57, 2.65, -1.21], "O197": [1.33, 1.16, -2.49], "As15": [-2.47, 0.69, 1.9], "As16": [0.54, -2.5, 2.06], "Al161": [1.9, -0.47, -3.06], "O107": [3.04, -1.96, -0.5], "In24": [-1.05, -0.94, 3.46], "In7": [-3.73, -1.15, 0.55], "In8": [-1.13, -3.85, 0.61], "O202": [-1.28, -2.79, -2.68], "As11": [3.62, 0.55, 1.85], "As14": [0.67, 3.57, 1.93]}}, "change of HSE06's formation energy in a cell of twice the area, eV": -0.01}], "to_add_to_HSE06's_formation_energies_eV": {"with O from amorphous Al₂O₃ that is in equilibrium with the element Al": -5.0}, "charges_tried_and_not_held": {"HSE06": {"+1": "an electron lay in the stack's own empty states, wholly or in part"}, "r²SCAN": {"+1": "an electron lay in the stack's own empty states, wholly or in part"}}, "agreement_of_the_functionals": {"formation_energies_of_one_sign": "1 of 2"}, "run_times": ["r²SCAN relaxation in our DFT code, 13 runs (255 to 256 atoms): 126 to 1,206 s each on 16 vCPUs (AMD EPYC, AMD EPYC 9755, Intel Xeon, Intel Xeon 6975P-C, Intel Xeon Platinum 8488C).", "search of the defect's forms with the learned potential PET-MAD, 2 runs (255 atoms): 198 to 424 s each on 16 vCPUs (AMD EPYC, Intel Xeon).", "r²SCAN single point with a search for lower states in our DFT code (256 atoms): 169 s on 32 vCPUs (Intel Xeon).", "r²SCAN rough single points on the proposed forms in our DFT code, 6 runs (255 atoms): 118 to 290 s each on 16 vCPUs (AMD EPYC 9755, Intel Xeon, Intel Xeon 6975P-C).", "relaxations with a learned potential, and not DFT, 4 runs (255 atoms): 3 to 9 s each on one shared H100.", "r²SCAN single point with a search for lower states in our DFT code, 3 runs (255 atoms): 14 to 16 s each on one H100.", "r²SCAN relaxation in our DFT code, 5 runs (255 to 256 atoms): 13 to 18 s each on one H100.", "HSE06 relaxation in our DFT code, 6 runs (255 to 511 atoms): 22 to 81 s each on one H100.", "HSE06 single point with a search for lower states in our DFT code (256 atoms): 52 s on one H200.", "HSE06 single point with a search for lower states in our DFT code, 2 runs (255 atoms): 49 to 50 s each on one H100.", "HISS single point with a search for lower states in our DFT code, 2 runs (255 atoms): 64 to 65 s each on one H100.", "HISS single point with a search for lower states in our DFT code (256 atoms): 79 s on one H200.", "TASK single point with a search for lower states in our DFT code, 2 runs (255 atoms): 15 s each on one H100.", "TASK single point with a search for lower states in our DFT code (256 atoms): 122 s on 32 vCPUs (AMD EPYC).", "HSE06 relaxation in our DFT code (512 atoms): 60 s on one H200."]}